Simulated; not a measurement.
{"formula": "SrCu2SiS4", "space_group": "I222", "property": "Bader charges", "method": {"name": "r²SCAN, with Bader's analysis of the density", "program": "our DFT code", "known_error": "In our tests on over 100 crystals, our DFT code's and VASP's mean charges of an element differed by 0.01 e in the median, and by about 0.3 e at most, in perchlorates, where our DFT code's match a calculation with all the electrons."}, "notes": ["A Bader charge is not an oxidation state: in a salt it's usually smaller, and in an alloy it also counts how the atoms share the space.", "Our own script averages the atoms' charges, and gives any maximum of the density on a bond between two like atoms of a non-metal or metalloid to those atoms.", "The remaining notes are on the crystal's structure and ground state.", "r²SCAN puts Cu's and Ag's filled d levels too high, so such a compound's gap is typically 0.6 to 1.1 eV too narrow, and can close."], "values": {"mean_charges_e": {"Sr": 1.58, "Cu": 0.46, "Si": 2.68, "S": -1.29}, "mean_basin_volumes_Å3": {"Sr": 18.9, "Cu": 15.1, "Si": 5.6, "S": 26.9}}, "structure": {"cell": {"a": 6.17, "b": 6.789, "c": 7.741}, "sites": [["Sr", "2a", 0, 0, 0], ["Cu", "4j", 0, 0.5, 0.179], ["Si", "2c", 0, 0, 0.5], ["S", "8k", 0.2008, 0.1801, 0.34]], "relaxed_in": "r²SCAN", "starting_structure": "a calculated one from the Alexandria database"}, "ground_state": {"method": "r²SCAN", "program": "our DFT code", "energy_above_hull_meV_per_atom": 39, "magnetic_order": "none"}, "run_times": {"this_property": ["Our DFT code, r²SCAN single point with Bader charges (8 atoms, 6×6×6 k-mesh): 20 s on 4 vCPUs (AMD EPYC)."]}}